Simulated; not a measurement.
{"formula": "TaNi2Ir", "space_group": "Cmcm", "property": "Bader charges", "method": {"name": "r²SCAN, with Bader's analysis of the density", "program": "our DFT code", "known_error": "In our tests on over 100 crystals, our DFT code's and VASP's mean charges of an element differed by 0.01 e in the median, and by about 0.3 e at most, in perchlorates, where our DFT code's match a calculation with all the electrons."}, "notes": ["A Bader charge is not an oxidation state: in a salt it's usually smaller, and in an alloy it also counts how the atoms share the space.", "Our own script averages the atoms' charges, and gives any maximum of the density on a bond between two like atoms of a non-metal or metalloid to those atoms.", "Electrons between the atoms, as in an electride, count as an atom's unless the density has a maximum there.", "The values leave out spin–orbit coupling."], "structure": {"cell": {"a": 5.304, "b": 9.164, "c": 4.283}, "sites": [["Ta", "4c", 0, 0.1675, 0.25], ["Ni", "8g", 0.2496, 0.4219, 0.25], ["Ir", "4c", 0, 0.6612, 0.25]], "relaxed_in": "r²SCAN", "starting_structure": "a calculated one from the Open Quantum Materials Database"}, "values": {"mean_charges_e": {"Ta": 1.56, "Ni": -0.23, "Ir": -1.11}, "mean_basin_volumes_Å3": {"Ta": 12.0, "Ni": 11.2, "Ir": 17.7}}, "ground_state": {"method": "r²SCAN", "program": "our DFT code", "energy_above_hull_meV_per_atom": 0, "magnetic_order": "none"}, "run_times": {"this_property": ["Our DFT code, r²SCAN single point with Bader charges (8 atoms, 864 k-points): 43 s on 4 vCPUs (AMD EPYC)."]}}